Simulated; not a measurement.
{"formula": "MnIr3Zn2", "space_group": "Cmmm", "property": "Bader charges", "method": {"name": "r²SCAN, with Bader's analysis of the density", "program": "our DFT code", "known_error": "In our tests on over 100 crystals, our DFT code's and VASP's mean charges of an element differed by 0.01 e in the median, and by about 0.3 e at most, in perchlorates, where our DFT code's match a calculation with all the electrons."}, "notes": ["A Bader charge is not an oxidation state: in a salt it's usually smaller, and in an alloy it also counts how the atoms share the space.", "Our own script averages the atoms' charges, and gives any maximum of the density on a bond between two like atoms of a non-metal or metalloid to those atoms.", "Electrons between the atoms, as in an electride, count as an atom's unless the density has a maximum there.", "The values leave out spin–orbit coupling.", "The remaining notes are on the crystal's structure and ground state.", "r²SCAN can give a metal moments that are too large, or that the real one lacks, and can choose the wrong order."], "values": {"mean_charges_e": {"Mn": 0.99, "Ir": -0.72, "Zn": 0.59}, "mean_basin_volumes_Å3": {"Mn": 9.0, "Ir": 17.7, "Zn": 9.6}}, "structure": {"cell": {"a": 4.255, "b": 12.753, "c": 5.983}, "sites": [["Mn", "4i", 0, 0.1647, 0], ["Ir", "4k", 0, 0, 0.2488], ["Ir", "8n", 0, 0.3315, 0.2478], ["Zn", "2b", 0.5, 0, 0], ["Zn", "2c", 0.5, 0, 0.5], ["Zn", "4j", 0, 0.1664, 0.5]], "relaxed_in": "r²SCAN", "starting_structure": "a calculated one from the Alexandria database"}, "ground_state": {"method": "r²SCAN", "program": "our DFT code", "energy_above_hull_meV_per_atom": 25, "magnetic_order": "antiferromagnetic"}, "run_times": {"this_property": ["Our DFT code, r²SCAN single point with Bader charges (24 atoms, 288 k-points, spin-polarised): 70 s on 16 vCPUs (AMD EPYC)."]}}